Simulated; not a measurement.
{"formula": "Ba2Ce3Se8", "space_group": "C2/m", "property": "electric field gradients and quadrupole couplings", "method": {"name": "r²SCAN+rVV10", "program": "dft", "known_error": "In our tests on 74 crystals, 83 quadrupole couplings of various elements lay typically 10% from the measured ones, and within 25% four times in five, though small ones can be far off."}, "notes": ["The gradients are for atoms at rest. Vzz is the tensor's principal value of largest size. A coupling is the size of eQVzz/h, for the isotope's tabulated quadrupole moment Q (Stone, IAEA, INDC(NDS)-0833, 2021). A site's number counts its element's sites in the structure's order.", "Spin–orbit coupling is left out, which can move the gradients at and beside Ce. In our tests it moved some heavy elements' by next to nothing, and Bi's in Bi₂Se₃ by over half.", "The remaining notes are on the crystal's structure and ground state.", "r²SCAN leaves the 4f electron of trivalent Ce at the Fermi level, which can make an insulator a metal. A partly filled 4f shell has several states in r²SCAN, and a calculation can end in one that is up to 0.1 eV per atom above the lowest."], "caution": "Some of these results are doubtful; see the notes after them.", "values": {"sites": {"Ba": {"Vzz_1e21_V_per_m2": -4.16, "asymmetry": 0.11, "Vzz_axis": "at 63° to its shortest bond (to Se)", "isotope": "137Ba", "quadrupole_coupling_size_MHz": 23.7, "highest_NQR_line_MHz": 11.9}, "Ce1": {"Vzz_1e21_V_per_m2": -7.0, "asymmetry": 0.92}, "Ce2": {"Vzz_1e21_V_per_m2": 7.27, "asymmetry": 0.35}, "Se1": {"Vzz_1e21_V_per_m2": -1.96, "asymmetry": 0.46}, "Se2": {"Vzz_1e21_V_per_m2": 1.66, "asymmetry": 0.36}, "Se3": {"Vzz_1e21_V_per_m2": -2.1, "asymmetry": 0.38}}}, "structure": {"cell": {"a": 15.254, "b": 8.614, "c": 7.304, "beta": 109.59}, "sites": [["Ba", "4i", 0.273, 0, 0.8377], ["Ce", "2a", 0, 0, 0], ["Ce", "4h", 0, 0.2576, 0.5], ["Se", "4i", 0.1048, 0, 0.408], ["Se", "4i", 0.3831, 0, 0.5274], ["Se", "8j", 0.1095, 0.2246, 0.8974]], "relaxed_in": "r²SCAN+rVV10", "starting_structure": "a calculated one from the Alexandria database"}, "ground_state": {"method": "r²SCAN+rVV10", "program": "dft", "energy_above_hull_meV_per_atom": 114, "magnetic_order": "none"}, "notes_on_the_results": {"notes": ["Where the asymmetry is near 1, Vzz's sign and axis say little.", "The remaining notes are on the crystal's structure and ground state.", "At its size, the gap in r²SCAN+rVV10 is typically 20 to 40% too narrow, by our tests, and can be under half the real one.", "Its Ce comes out tetravalent, with no moment, which is doubtful in a compound without N, O, F or Cl: in our tests Ce was trivalent in all 30 such compounds that had a gap and a measured structure, though most of their formulas ask for that. So the real crystal, if it exists, may have moments on Ce, and then a narrower gap or none, whatever the method's usual error."]}, "run_times": {"this_property": ["r²SCAN+rVV10 single point with electric field gradients (13 atoms, 100 k-points): 50 s on 16 vCPUs (Intel Xeon)."]}}